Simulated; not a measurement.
{"formula": "Cu5Si2S7", "space_group": "Cc", "property": "pair of antisites", "of": {"defect": "Cu and Si on each other's sites", "charge": 0}, "method": {"name": "r²SCAN supercell, relaxed in a fixed cell", "program": "dft", "known_error": "It wasn't checked against measurement; in our tests larger cells changed it by up to 0.52 eV, and may change it by more where the two atoms aren't neighbours or leave their sites."}, "notes": ["Two nearby atoms of unlike elements, from among Cu and Si, were exchanged in a supercell of 84 atoms that repeats every 9.5 Å, and all atoms were relaxed in the fixed cell.", "An element's sites are numbered in the order in which the structure lists them.", "The remaining notes are on the crystal's structure and ground state.", "A real form can lie above another if it is made at high pressure or temperature. DFT can also misrank two forms, as r²SCAN puts rutile above anatase, and hcp Co above bcc."], "caution": "The crystal's structure or ground state is in some doubt; see the notes after the results.", "values": {"energy_to_exchange_two_nearby_atoms_eV": 1.37}, "structure": {"cell": {"a": 16.249, "b": 6.304, "c": 9.544, "beta": 92.19}, "sites": [["Cu", "4a", 0, 0.1464, 0], ["Cu", "4a", 0.0682, 0.3261, 0.3533], ["Cu", "4a", 0.2147, 0.3355, 0.0727], ["Cu", "4a", 0.2846, 0.1762, 0.4361], ["Cu", "4a", 0.4292, 0.1718, 0.1474], ["Si", "4a", 0.1395, 0.1713, 0.7077], ["Si", "4a", 0.3554, 0.3356, 0.7755], ["S", "4a", 0.0391, 0.3266, 0.802], ["S", "4a", 0.1076, 0.1491, 0.1593], ["S", "4a", 0.171, 0.3302, 0.5215], ["S", "4a", 0.2475, 0.1695, 0.8631], ["S", "4a", 0.3195, 0.3443, 0.2348], ["S", "4a", 0.3915, 0.1692, 0.5934], ["S", "4a", 0.4516, 0.3204, 0.9339]], "relaxed_in": "r²SCAN", "starting_structure": "a measured one from the Crystallography Open Database"}, "ground_state": {"method": "r²SCAN", "program": "dft", "energy_above_hull_meV_per_atom": 8, "magnetic_order": "none"}, "notes_on_the_results": {"notes": ["The cheapest pair is Cu5–Si2 (3.84 Å), whose exchange takes 1.37 eV.", "The mean distance to the atoms that were nearest to each site goes from 2.28 to 2.18 Å with Si on Cu5's site (4 S) and from 2.16 to 2.25 Å with Cu on Si2's site (4 S).", "A learned potential (PET-OMat) gave DFT its first guesses, and found no other low minimum by pushing the atoms around this pair, leaving aside any in which it goes back. Also relaxed: Cu2–Si2 (3.65 Å), 0.01 eV higher; Cu5–Si2 (3.64 Å), 0.03 eV higher; Cu2–Si1 (3.67 Å), 0.03 eV higher; Cu2–Si1 (3.64 Å), 0.05 eV higher; Cu5–Si1 (3.58 Å), 0.06 eV higher; Cu5–Si2 (3.56 Å), 0.09 eV higher; Cu1–Si1 (3.66 Å), 0.13 eV higher; Cu1–Si2 (3.68 Å), 0.16 eV higher; Cu1–Si1 (3.57 Å), 0.19 eV higher; Cu1–Si2 (3.59 Å), 0.20 eV higher; Cu4–Si1 (3.57 Å), 0.31 eV higher; Cu3–Si1 (3.60 Å), 0.37 eV higher; and 8 more. Part of that comparison is only on the relaxation's coarser k-points.", "The remaining notes are on the crystal's structure and ground state.", "The crystal lies 8 meV per atom above another structure of this formula, one built by analogy with a form of Cu₅Sn₂S₇, in space group C2.", "The ground state's Fermi level lies about 0.2 eV below a gap of about 2.1 eV, with 2 holes between them for every 28 atoms."]}, "run_times": {"this_property": ["The learned potential PET-OMat, relaxations of a supercell with an antisite pair (84 atoms, 21 defect positions): 94 s on 16 vCPUs (AMD EPYC).", "r²SCAN relaxation in a fixed cell, 22 runs (84 atoms, 12 k-points): from 48 s (4 steps) to 88 s (5 steps) on 16 vCPUs (AMD EPYC), summing to 25 min.", "r²SCAN single point, 51 runs: from 61 s (84 atoms, 12 k-points, spin-polarised) to 4.9 min (84 atoms, 90 k-points) on 16 vCPUs (AMD EPYC), summing to 2.0 h.", "r²SCAN single point (28 atoms, 36 k-points): 32 s on 4 vCPUs (AMD EPYC).", "Together these used 39 vCPU-hours.", "Its runs, timed or not, include those on the perfect crystal."]}}